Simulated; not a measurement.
{"material": "amorphous Mo₆₂B₂₈Si₁₀", "nominal_atomic_percent": {"B": 28.0, "Mo": 62.0, "Si": 10.0}, "how_its_cells_were_made": "The learned potential PET-MAD-S 1.6 cooled 6 melts of about 100 atoms (starting temperature 3600 to 3900 K) at 99 to 110 K/ps, with its pressure corrected to DFT's, to 45% of their starting temperature, and then to 300 K in a few ps. VASP, in r²SCAN at one k-point, without spin, then relaxed each glass's atoms and volume at 0 K. So fast a quench leaves more disorder than a real glass has, and the composition may really crystallise or unmix.", "cell": "Number 6 of 6. One cell's values scatter about the glass's.", "atoms_in_the_cell": {"B": 28, "Mo": 62, "Si": 10}, "structure": {"method": "A learned potential's quench, relaxed in r²SCAN by VASP.", "cubic_cell_side_angstrom": 10.872, "positions_angstrom": {"B": [[4.42, 9.21, 5.31], [4.64, 9.37, 7.34], [8.77, 10.03, 8.8], [3.21, 7.13, 10.09], [5.3, 4.12, 4.75], [0.65, 8.96, 7.61], [5.06, 5.21, 7.65], [4.42, 2.51, 9.05], [8.28, 8.94, 10.2], [5.8, 1.56, 6.79], [10.68, 2.53, 2.18], [8.6, 10.42, 2.3], [4.79, 10.52, 4.16], [1.59, 0.51, 9.86], [7.98, 2.15, 3.52], [2.06, 3.41, 0.46], [1.98, 0.94, 4.4], [5.81, 5.51, 9.26], [5.58, 8.49, 1.24], [0.58, 8.78, 10.16], [3.67, 7.92, 4.34], [2.19, 8.33, 10.69], [6.25, 4.61, 6.3], [4.76, 1.87, 1.99], [8.07, 3.13, 10.38], [3.03, 5.72, 2.37], [9.63, 1.89, 3.31], [9.77, 9.05, 2.47]], "Mo": [[9.86, 7.09, 0.28], [1.45, 7.06, 8.85], [9.86, 6.72, 3.28], [2.71, 5.74, 6.83], [6.61, 0.51, 3.07], [6.83, 10.28, 0.36], [5.66, 8.44, 3.58], [8.07, 1.0, 7.33], [6.39, 4.4, 0.26], [0.88, 10.62, 5.98], [3.62, 0.25, 6.23], [8.25, 1.07, 9.8], [7.8, 8.26, 1.75], [0.82, 8.28, 1.81], [4.37, 3.27, 6.8], [3.92, 3.87, 1.54], [8.94, 0.64, 4.88], [3.69, 4.49, 9.43], [1.84, 6.81, 3.94], [4.68, 6.28, 0.43], [5.93, 1.93, 0.12], [8.62, 1.72, 1.39], [1.77, 5.87, 0.5], [6.38, 3.41, 2.72], [1.11, 4.4, 2.47], [6.34, 10.54, 5.75], [6.82, 7.33, 10.3], [2.55, 9.86, 8.67], [4.76, 6.28, 5.56], [0.34, 1.83, 0.09], [0.28, 7.16, 6.24], [6.78, 9.18, 8.34], [0.1, 0.2, 2.8], [2.98, 4.32, 4.33], [1.99, 10.3, 0.81], [0.94, 4.01, 7.0], [2.66, 9.85, 3.71], [9.95, 4.42, 0.66], [9.22, 9.45, 6.58], [3.31, 1.57, 10.77], [9.62, 7.98, 8.72], [6.64, 3.32, 8.39], [4.35, 1.88, 4.19], [9.8, 2.98, 8.87], [4.46, 10.59, 1.82], [4.46, 9.19, 10.3], [7.15, 5.71, 4.36], [0.37, 2.54, 4.5], [2.24, 1.89, 2.41], [2.2, 1.83, 8.29], [2.67, 8.37, 6.36], [9.86, 10.04, 0.38], [5.22, 0.51, 8.56], [7.09, 6.3, 7.52], [9.1, 4.05, 3.34], [6.94, 2.71, 5.35], [8.33, 5.26, 9.61], [8.31, 8.97, 4.17], [3.44, 7.94, 1.95], [8.72, 4.18, 6.55], [10.74, 0.05, 8.64], [4.48, 7.3, 8.36]], "Si": [[1.02, 4.17, 9.64], [0.15, 5.02, 4.82], [2.32, 2.31, 5.88], [10.24, 5.59, 8.15], [0.16, 8.88, 4.27], [7.93, 5.74, 1.7], [10.45, 1.78, 6.76], [5.02, 5.74, 3.06], [6.64, 8.09, 5.95], [8.83, 6.93, 5.71]]}}, "density": {"method": "The volume that VASP's r²SCAN gave after the learned potential's quench.", "known_error": "Against 31 measured amorphous metals it was 3% high on average, and its root-mean-square error in a change was 9%.", "g_per_cm3": 8.44}, "resistivity": {"method": "Calculated by the Kubo–Greenwood formula, in r²SCAN without spin, by our plane-wave PAW DFT code, at 500 eV on a shifted 3×3×3 mesh. The formula's delta function is broadened to a half-width of 0.1 eV at 1/e of its height. The conductivity is averaged over the axes. The structure is VASP's relaxed one, with no thermal motion, so the temperature enters only by the Fermi function. Spin–orbit coupling, localisation beyond the cell, and a real sample's impurities, voids and surfaces are left out.", "known_error": "It narrowly missed our bar on 93 measured amorphous metals with under 40% of Mn, Fe and Co. It was about 10% low on average, and the root-mean-square error of the logarithm was 26% (32% among films), against 53% for one constant. By a split made afterwards, the 71 that are based on transition metals give 21% against 28%, with 83% of clearly different pairs in the right order, where our bar is 85%. All ten that measure over 300 µΩ cm came out at 0.4 to 0.7 of that. Only one of the 93 held nitrogen, and none was a boride or phosphide of an early transition metal.", "at_300_k_microohm_cm": 145.0, "at_other_broadenings_microohm_cm": {"0.05 eV": 150.0, "0.2 eV": 146.0, "0.4 eV": 139.0}, "notes_on_the_results": {"cautions": ["Among the checked alloys that were calculated at 100 to 200 µΩ cm, one constant did as well as this method (22%), so a small difference from another such alloy may not be real."]}}, "density_of_states": {"method": "Our sums over the same levels, in r²SCAN without spin, by our plane-wave PAW DFT code, each broadened by exp(−x²/s²) with s = 0.15 eV, and counting both spins.", "known_error": "It wasn't checked against measurements. A measured Sommerfeld coefficient is larger than the bare one, by the electrons' coupling to vibrations and spins.", "at_the_fermi_level_per_ev_and_atom": 0.52}, "run_times": ["r²SCAN ground state and Kubo–Greenwood sums in our DFT code (100 atoms): 165 s on 16 vCPUs (AMD EPYC)."]}